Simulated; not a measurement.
{"material": "amorphous C₃₈B₃₄Si₂₈ at 2.035 g/cm³", "family": "covalent amorphous films", "design": {"base": "Si", "second": "C", "second_percent": 38, "third": "B", "third_percent": 34, "fourth": null, "fourth_percent": 0, "packing": 78}, "nominal_atomic_percent": {"B": 34.0, "C": 38.0, "Si": 28.0}, "method": "One cell of this glass, which learned potentials quenched from the melt and DFT then relaxed. One cell's values scatter about the glass's. Springs hindered gas molecules from forming while it was hot, and where there is Si they also hinder any O from bonding to C or H. The density is an input. So fast a quench leaves far more dangling bonds than a real film has, and the composition may really crystallise or unmix. VASP then calculated the cells in r²SCAN+rVV10 at one k-point, without spin. A cell counts as relaxed if no force is over 0.15 eV/Å. A learned potential proposes how the ions follow a strain or a field, and directions in which it slides are pinned. That can leave one cell's modulus a fifth too high. The moduli are Voigt's averages, an upper bound. Neighbours are counted within 0.4 Å of the sum of their covalent radii but not across four-membered rings, and their means are over the atoms other than hydrogen. The mean bond length averages each kind of bond's median, and leaves out bonds to hydrogen. The formation energy is from the elements' crystals and molecules, whose runs had their own cutoff and k-meshes, with no correction. The electrons' responses are plain r²SCAN's. The spectrum is of independent electrons on a finer mesh, with the empty bands raised by HSE06's shift. The index is at 633 nm, from ε∞ in a finite field, with that spectrum's dispersion. A defect's absorption can pull a cell's index below √ε∞.", "check_against_measurements": {"summary": "Against measurements on deposited films, at their measured densities, this method's mean error, and its root-mean-square error in a change, were: Young's modulus 15% high and 31% (9 cases, and 4 with no value); index 31% high and 76% (10 cases, and 7 with no value); dielectric constant κ 4% low and 23% (13 cases, and 1 with no value). Over amorphous materials of all sorts, they were 1% high and 2% for 50 bond lengths, and 1% high and 13% for 53 coordination numbers. The index did no better than predicting no change. No formation energy or thermal conductivity was compared.", "properties": {"Young's modulus": {"bar": "missed, with an error in a change of 31%, against a bar of 22% and 143% for predicting no change", "least_change_taken_as_resolved": "37%"}, "dielectric constant κ": {"bar": "missed, with an error in a change of 23%, against a bar of 15% and 40% for predicting no change", "least_change_taken_as_resolved": "27%"}, "mean bond length": {"bar": "missed, with an error in a change of 2.7% among films, against a bar of 2% and 22% for predicting no change", "least_change_taken_as_resolved": "4%"}, "mean coordination number": {"bar": "missed, with an error in a change of 13% (15% among films), against a bar of 10% and 69% for predicting no change", "least_change_taken_as_resolved": "17%"}}, "failed": {"refractive index": "an error in a change of 76%, against a bar of 3.5% and 18% for predicting no change"}}, "atoms_in_the_cell": {"B": 34, "C": 38, "Si": 28}, "density_g_per_cm3": 2.035, "youngs_modulus_gpa": 154.727, "mean_coordination": 3.66, "mean_bond_length_angstrom": 1.821, "formation_energy_ev_per_atom": 0.326, "pressure_gpa": -5.281, "bulk_modulus_gpa": 82.893, "shear_modulus_gpa": 65.072, "hse06_gap_between_levels_at_gamma_ev": 1.069, "failures": ["It gave no response to a field. Its ε∞ was very uneven or far too large, as a level in the gap can make it, and is left out."], "structure_from_the_learned_potential": {"cubic_cell_side_angstrom": 10.953, "positions_angstrom": {"B": [[4.813, 3.474, 0.041], [6.529, 3.81, 3.241], [8.492, 5.162, 4.224], [2.544, 4.526, 5.432], [3.287, 7.317, 1.969], [7.979, 0.505, 3.327], [7.137, 2.367, 7.269], [8.747, 9.68, 4.783], [0.16, 8.08, 1.535], [1.116, 7.581, 10.116], [7.418, 3.909, 0.683], [10.136, 5.969, 9.98], [7.708, 3.099, 5.413], [9.115, 6.018, 6.423], [5.358, 6.307, 3.517], [0.844, 3.96, 6.251], [9.798, 10.905, 6.945], [7.118, 2.177, 10.002], [6.59, 2.059, 1.68], [9.396, 8.238, 5.736], [9.511, 2.193, 6.473], [9.333, 7.889, 0.622], [8.827, 0.797, 0.763], [9.691, 10.006, 2.333], [4.85, 5.669, 0.139], [3.406, 6.722, 0.351], [0.641, 4.258, 8.847], [10.191, 0.95, 4.28], [10.862, 1.375, 1.649], [6.289, 5.663, 5.902], [0.12, 10.218, 0.01], [9.121, 7.533, 3.214], [6.193, 5.41, 1.175], [7.385, 7.181, 4.929]], "C": [[5.874, 6.86, 4.96], [6.044, 5.183, 2.658], [10.682, 2.006, 3.147], [9.341, 6.357, 0.315], [0.785, 8.771, 0.204], [9.103, 9.666, 6.35], [0.696, 4.846, 7.44], [10.742, 7.26, 9.155], [1.936, 3.794, 9.509], [9.314, 10.679, 3.751], [9.472, 5.974, 3.317], [7.975, 3.689, 3.986], [1.038, 4.572, 4.824], [7.861, 1.181, 1.946], [0.906, 4.693, 1.794], [7.478, 5.261, 9.034], [8.609, 1.453, 10.251], [8.413, 8.22, 4.44], [0.479, 2.191, 0.425], [10.179, 10.939, 1.176], [6.513, 2.221, 5.821], [8.907, 3.732, 1.201], [2.766, 2.583, 3.768], [6.322, 2.782, 0.314], [10.184, 4.408, 9.486], [10.341, 1.101, 5.956], [2.403, 6.733, 10.2], [4.694, 4.685, 9.895], [10.32, 7.023, 5.949], [9.6, 8.457, 2.046], [3.385, 3.28, 5.009], [3.566, 3.129, 0.87], [7.866, 5.797, 5.563], [5.31, 4.844, 6.831], [6.386, 2.492, 8.613], [5.746, 2.397, 2.99], [4.076, 7.112, 3.202], [8.523, 3.133, 6.919]], "Si": [[7.619, 5.788, 10.721], [0.045, 6.506, 7.518], [4.869, 3.119, 6.128], [4.259, 7.806, 4.929], [5.516, 10.485, 7.385], [4.022, 2.647, 2.473], [9.49, 8.73, 9.656], [9.959, 5.203, 1.671], [3.566, 5.682, 6.779], [2.026, 8.893, 1.702], [2.352, 2.079, 8.713], [6.266, 1.092, 4.332], [3.045, 5.287, 9.187], [9.8, 2.964, 10.697], [1.119, 1.97, 6.562], [8.911, 2.663, 2.707], [1.336, 6.54, 2.362], [8.927, 4.701, 8.064], [9.675, 0.238, 9.074], [4.717, 1.675, 8.06], [1.799, 3.559, 0.442], [0.127, 6.155, 4.407], [0.938, 0.893, 10.121], [2.824, 1.275, 5.119], [5.951, 4.421, 8.576], [1.043, 3.441, 3.348], [7.899, 9.766, 7.839], [4.587, 10.401, 5.2]]}}, "structure_relaxed_by_dft": {"cubic_cell_side_angstrom": 10.953, "positions_angstrom": {"B": [[4.794, 3.506, 0.042], [6.555, 3.794, 3.26], [8.524, 5.151, 4.236], [2.413, 4.406, 5.54], [3.212, 7.24, 2.106], [7.933, 0.489, 3.304], [7.258, 2.371, 7.268], [8.719, 9.683, 4.767], [0.147, 7.968, 1.45], [1.074, 7.548, 10.121], [7.398, 3.955, 0.72], [10.109, 5.989, 9.973], [7.771, 3.091, 5.47], [9.189, 6.012, 6.435], [5.427, 6.293, 3.503], [0.494, 3.85, 6.238], [9.691, 0.028, 6.824], [7.123, 2.228, 10.007], [6.567, 2.07, 1.674], [9.42, 8.257, 5.709], [9.986, 2.607, 6.385], [9.285, 7.933, 0.603], [8.816, 0.821, 0.76], [9.685, 10.022, 2.317], [4.829, 5.825, 0.147], [3.407, 6.845, 0.356], [0.608, 4.236, 8.84], [10.185, 0.957, 4.277], [10.835, 1.375, 1.63], [6.338, 5.62, 5.926], [0.079, 10.192, 10.933], [9.134, 7.528, 3.216], [6.225, 5.527, 1.164], [7.441, 7.149, 4.968]], "C": [[5.937, 6.818, 4.96], [6.109, 5.153, 2.617], [10.653, 2.0, 3.122], [9.318, 6.395, 0.316], [0.788, 8.738, 0.241], [9.093, 9.66, 6.332], [0.623, 4.763, 7.43], [10.717, 7.265, 9.161], [1.923, 3.803, 9.489], [9.272, 10.688, 3.737], [9.476, 5.976, 3.333], [7.984, 3.686, 4.03], [0.95, 4.502, 4.844], [7.852, 1.213, 1.943], [0.893, 4.693, 1.793], [7.466, 5.317, 9.016], [8.579, 1.494, 10.259], [8.417, 8.223, 4.446], [0.461, 2.188, 0.414], [10.149, 10.947, 1.151], [6.597, 2.185, 5.849], [8.879, 3.764, 1.225], [2.747, 2.589, 3.753], [6.3, 2.853, 0.331], [10.171, 4.425, 9.512], [10.298, 1.132, 5.909], [2.372, 6.729, 10.197], [4.685, 4.767, 9.935], [10.349, 7.031, 5.94], [9.633, 8.464, 2.057], [3.325, 3.16, 5.109], [3.552, 3.11, 0.854], [7.93, 5.766, 5.607], [5.305, 4.845, 6.823], [6.441, 2.537, 8.614], [5.739, 2.407, 3.008], [4.111, 7.029, 3.249], [8.657, 3.143, 6.944]], "Si": [[7.623, 5.781, 10.714], [0.046, 6.498, 7.522], [4.899, 3.078, 6.166], [4.255, 7.653, 5.02], [5.307, 10.271, 7.676], [4.009, 2.633, 2.463], [9.454, 8.789, 9.638], [9.95, 5.225, 1.669], [3.539, 5.707, 6.753], [2.522, 8.808, 1.11], [2.372, 2.082, 8.7], [6.257, 1.065, 4.357], [3.041, 5.315, 9.16], [9.787, 2.984, 10.726], [1.115, 1.839, 6.548], [8.907, 2.668, 2.707], [1.29, 6.567, 2.372], [8.896, 4.696, 8.088], [9.635, 0.364, 9.023], [4.763, 1.665, 8.076], [1.781, 3.564, 0.437], [0.145, 6.133, 4.393], [0.895, 0.868, 10.059], [2.809, 1.25, 5.087], [5.939, 4.444, 8.596], [1.009, 3.416, 3.336], [7.922, 9.753, 7.892], [4.607, 10.411, 5.331]]}}, "run_times": ["melt and quenches on learned NEPs in LAMMPS, and an anneal on PET-MAD-S 1.6, 6 runs (100 atoms): 2,612 to 4,372 s each on 4 vCPUs (AMD EPYC, Intel Xeon).", "r²SCAN+rVV10 relaxation in VASP, 6 runs (100 atoms): 511 to 1,125 s each on 16 vCPUs (AMD EPYC, Intel Xeon).", "r²SCAN response to a field in VASP, 4 runs (100 atoms): 898 to 2,786 s each on 16 vCPUs (AMD EPYC, Intel Xeon).", "a step, with no result: 5,563 s on 16 vCPUs (Intel Xeon).", "r²SCAN+rVV10 force constants in VASP, 4 runs (100 atoms): 370 to 1,082 s each on 16 vCPUs (AMD EPYC, Intel Xeon).", "r²SCAN+rVV10 elastic constants in VASP, 6 runs (100 atoms): 654 to 1,457 s each on 16 vCPUs (AMD EPYC, Intel Xeon).", "HSE06 levels in VASP, 4 runs (100 atoms): 70 to 105 s each on 16 vCPUs (AMD EPYC, Intel Xeon).", "r²SCAN optical spectrum in VASP, 4 runs (100 atoms): 336 to 419 s each on 16 vCPUs (AMD EPYC, Intel Xeon)."]}